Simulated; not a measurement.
{"formula": "C13H19ClO3", "space_group": "P-1", "property": "effective masses", "method": {"name": "r²SCAN+rVV10 without spin–orbit coupling or phonons, as the bare bands' conductivity masses, averaged over each edge's carriers at 300 K", "program": "The DFT code and BoltzTraP2 26.3.1"}, "notes": ["A carrier's mass is the harmonic mean over directions.", "The distance to the next band is the least at one k-point, among the states within 0.1 eV of the edge.", "A density-of-states mass gives the effective density of states at 300 K, and can lie under the conductivity mass where a band isn't parabolic.", "Values are capped at 50 mₑ. A heavier mass is only rough, and the interpolation's noise can make it far too light.", "Coordinates of k are in the reciprocal axes of the conventional cell.", "The remaining notes are on the crystal's structure and ground state.", "In a crystal of molecules, the gap in r²SCAN+rVV10 was typically 35 to 45% narrower than by G₀W₀ in our tests."], "caution": "Some of these results are doubtful; see the notes after them.", "values": {"electron_mass_mₑ": "over 50", "electron_masses_by_direction_mₑ": {"at 10° from [101]": 37, "at 24° from [110]": "over 50", "at 25° from b": "over 50"}, "electron_density_of_states_mass_mₑ": 17, "effective_density_of_conduction_states_at_300_K_per_cm3": 1.8e+21, "conduction_bottom_at": "near k = (0.28, −0.25, 0.12)", "distance_to_the_next_conduction_band_eV": 0.0, "hole_mass_mₑ": 40, "hole_masses_by_direction_mₑ": {"at 11° from c": 19, "at 14° from the normal to the bc plane": "over 50", "at 14° from b": "over 50"}, "hole_density_of_states_mass_mₑ": 19, "effective_density_of_valence_states_at_300_K_per_cm3": 2e+21, "valence_top_at": "zone-boundary point k = (0.5, −0.5, 0)", "distance_to_the_next_valence_band_eV": 0.0}, "structure": {"cell": {"a": 8.009, "b": 8.152, "c": 10.759, "alpha": 103.38, "beta": 95.3, "gamma": 118.31}, "sites": [["C", "2i", 0.019, 0.3046, 0.2777], ["C", "2i", 0.0658, 0.7248, 0.1752], ["C", "2i", 0.0796, 0.4472, 0.661], ["C", "2i", 0.1045, 0.7092, 0.3127], ["C", "2i", 0.1476, 0.6579, 0.7397], ["C", "2i", 0.1633, 0.908, 0.4128], ["C", "2i", 0.1945, 0.4483, 0.2381], ["C", "2i", 0.2407, 0.8628, 0.135], ["C", "2i", 0.2725, 0.6631, 0.3273], ["C", "2i", 0.3539, 0.3976, 0.2492], ["C", "2i", 0.4024, 0.8134, 0.149], ["C", "2i", 0.4267, 0.3597, 0.1293], ["C", "2i", 0.4508, 0.8075, 0.2878], ["H", "2i", 0.0502, 0.4322, 0.5569], ["H", "2i", 0.0484, 0.9419, 0.3951], ["H", "2i", 0.0626, 0.3076, 0.3775], ["H", "2i", 0.1485, 0.4363, 0.1357], ["H", "2i", 0.1975, 0.4176, 0.6796], ["H", "2i", 0.1786, 0.8962, 0.5116], ["H", "2i", 0.1947, 0.8603, 0.0357], ["H", "2i", 0.1981, 0.6841, 0.8441], ["H", "2i", 0.2687, 0.7581, 0.7056], ["H", "2i", 0.3, 0.0302, 0.4089], ["H", "2i", 0.2955, 1.0109, 0.2012], ["H", "2i", 0.3059, 0.273, 0.0422], ["H", "2i", 0.3557, 0.6732, 0.0753], ["H", "2i", 0.3913, 0.6117, 0.4712], ["H", "2i", 0.4349, 0.2295, 0.7012], ["H", "2i", 0.4675, 0.0764, 0.8719], ["H", "2i", 0.5114, 0.2899, 0.1407], ["H", "2i", 0.5226, 0.5008, 0.1149], ["H", "2i", 0.51, 0.9529, 0.3589], ["O", "2i", 0.0977, 0.3672, 0.8965], ["O", "2i", 0.3221, 0.6808, 0.4619], ["O", "2i", 0.4192, 0.3917, 0.3543], ["Cl", "2i", 0.0609, 0.9453, 0.8222]], "relaxed_in": "r²SCAN+rVV10", "starting_structure": "a measured one from the Crystallography Open Database"}, "ground_state": {"method": "r²SCAN+rVV10", "program": "dft", "energy_above_hull_meV_per_atom": 137, "magnetic_order": "none"}, "notes_on_the_results": {"notes": ["The conduction band comes within 0.02 eV of its bottom at the zone-boundary point k = (0.5, −0.5, 0) too.", "Electrons, whose edge lies at a point near k = (0.28, −0.25, 0.12): 37.2 mₑ at 10° from [101], 52 at 24° from [110] and 84 at 25° from b, with a harmonic mean of 52. Their band comes within 0.02 eV of that edge at the zone-boundary point k = (0.5, −0.5, 0), where the gap counts as direct. Their density-of-states mass, with all bands and valleys, is 17.4 mₑ. At the edge's own wavevector, the next band lies 0.06 eV higher. Among the states within 0.1 eV of the edge, that vertical distance falls to zero.", "Holes, whose edge lies at the zone-boundary point k = (0.5, −0.5, 0): 19.0 mₑ at 11° from c, 69 at 14° from the normal to the bc plane and 130 at 14° from b, with a harmonic mean of 40.1. Their density-of-states mass, with all bands and valleys, is 18.8 mₑ. At the edge's own wavevector, the next band lies 0.06 eV lower. Among the states within 0.1 eV of the edge, that vertical distance falls to zero.", "A check of the slopes at some points suggests that the interpolation makes the holes about 11% too heavy.", "The remaining notes are on the crystal's structure and ground state.", "Its volume ends 6% smaller than in the measured structure from which it began. The calculation leaves out thermal and zero-point expansion."], "on_the_method": {"known_error": "We have no test on crystals of molecules or on bands as narrow as its electrons' and holes', whose masses depend strongly on the functional, and whose real carriers often hop as small polarons."}}, "run_times": {"this_property": ["r²SCAN+rVV10 single point with band energies, 5 runs (72 atoms, 18 k-points): from 8 s (bands at 1 k-point) to 74 s (bands at 320 k-points) on 16 vCPUs, summing to 3.1 min.", "BoltzTraP2, band interpolation and Boltzmann transport (72 atoms, 8 bands, 127 irreducible k-points): 4 s on 4 vCPUs (AMD EPYC).", "Together these used 50 vCPU-minutes."]}}